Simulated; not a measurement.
{"formula": "Li2SrPaF8", "space_group": "I-4", "property": "Bader charges", "method": {"name": "r²SCAN, with Bader's analysis of the density", "program": "our DFT code", "known_error": "In our tests on over 100 crystals, our DFT code's and VASP's mean charges of an element differed by 0.01 e in the median, and by about 0.3 e at most, in perchlorates, where our DFT code's match a calculation with all the electrons."}, "notes": ["A Bader charge is not an oxidation state: in a salt it's usually smaller, and in an alloy it also counts how the atoms share the space.", "Our own script averages the atoms' charges, and gives any maximum of the density on a bond between two like atoms of a non-metal or metalloid to those atoms.", "The values leave out spin–orbit coupling.", "The remaining notes are on the crystal's structure and ground state.", "Few compounds of Pa have been made, so a missing competing phase is likelier than usual.", "A partly filled 5f shell has several states in r²SCAN, and a calculation can end in one that is up to 0.1 eV per atom above the lowest, with another gap and another ranking of the magnetic orders.", "r²SCAN puts the filled 5f levels of protactinium too high and the empty ones too low, so the real gap may be much wider than r²SCAN's, as it was by 1.5 to 2 eV in our tests of three dioxides.", "With spin–orbit coupling a gap in r²SCAN is usually too narrow, so it needn't be nearer the real one than the gap without.", "r²SCAN can choose the wrong magnetic order, or give one to a crystal that really has none."], "caution": "The crystal's structure or ground state is in some doubt; see the notes after the results.", "values": {"mean_charges_e": {"Li": 0.92, "Sr": 1.73, "Pa": 2.96, "F": -0.82}, "mean_basin_volumes_Å3": {"Li": 3.1, "Sr": 15.9, "Pa": 16.1, "F": 15.2}}, "structure": {"cell": {"a": 5.289, "c": 11.462}, "sites": [["Li", "2a", 0, 0, 0], ["Li", "2c", 0, 0.5, 0.25], ["Sr", "2b", 0, 0, 0.5], ["Pa", "2d", 0, 0.5, 0.75], ["F", "8g", 0.1397, 0.2731, 0.9137], ["F", "8g", 0.1624, 0.7788, 0.3203]], "relaxed_in": "r²SCAN", "starting_structure": "a calculated one from the Alexandria database"}, "ground_state": {"method": "r²SCAN", "program": "our DFT code", "energy_above_hull_meV_per_atom": 0, "magnetic_order": "ferromagnetic", "kind_of_order_is_decided_in_this_method": false}, "notes_on_the_results": {"notes": ["The remaining notes are on the crystal's structure and ground state.", "The ground state's moments on protactinium are the spins alone, without the orbital moments that spin–orbit coupling brings. The real moments on protactinium, and their order, may be quite different, or they may vanish.", "The magnetic order is undecided, since the lowest states are too close to rank with confidence."]}, "run_times": {"this_property": ["Our DFT code, r²SCAN single point with Bader charges (12 atoms, 256 k-points, spin-polarised): 55 s on 4 vCPUs (Intel Xeon)."]}}